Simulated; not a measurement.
{"formula": "Mg6ZnMnO8", "space_group": "P4/mmm", "property": "lattice thermal conductivity", "of": {"temperature_K": 600}, "method": {"name": "the phonons' Boltzmann equation with three-phonon, four-phonon and isotope scattering but none by spins, and wave-like tunnelling between branches, on forces from r²SCAN+U", "program": "The DFT code, phono3py 4.13 and FourPhonon 1.3, with our own scripts for the force constants", "known_error": "In our test of r²SCAN near 300 K on 44 crystals that are bonded in three dimensions, it lay typically 13% above single crystals' measured values and 50% above polycrystals', and one in ten was off by a factor of 2. None of those was a metal or a magnet, or held hydrogen."}, "notes": ["Mg and Zn are ordered here on sites with like surroundings, over which a real sample may mix them at random. The conductivity is the ordered model's. Scattering by disorder is left out, so the disordered alloy's may be several times lower, above all where it mixes unlike masses.", "The conductivity is a mean over directions, for the perfect lattice as it is at 0 K, whether or not that survives to this temperature.", "The force constants were fitted to the forces in 34 randomly displaced supercells, with Born charges found by perturbation theory with PBEsol+U, on the crystal as relaxed in that, with a U of 3.9 eV on Mn.", "The forces are those of the antiferromagnetic state that was calculated, at 0 K. Heat that the spins carry is left out, and so is their scattering of phonons. That scattering would lower the lattice's part, above all where the spins are disordered. In our test at 300 K, MnF₂, MnO and MnTe, and NiO and Fe₂O₃ with a U, came out at 0.7 to 1.4 times their measured conductivities, but Cr₂O₃ at 3.4 times.", "The strongest bonds set the cubic forces' share, which says little of a loosely held atom.", "The carriers' medians are weighted by the heat that each mode carries, and that of the free path needn't be the product of the other two. These medians follow whichever modes still carry the heat, so more scattering can raise them.", "Branches are counted from the lowest at each wavevector.", "The phonons' mesh has 405 wavevectors, and a listed mode's share of the heat is that of all its equivalent wavevectors together. The modes nearest Γ also stand for the longer waves that the mesh misses, so their shares, and those of the lowest frequencies, depend on the mesh.", "Tunnelling between branches is in the conductivity, and is left out of the shares of the heat and of the medians.", "This cell is nearly made up of copies of a smaller one, whose branches it folds together, so tunnelling's share isn't settled. In our test, on structures that a learned potential relaxed and with its forces, practically pure MgO, Si and AlN in cells of 16 to 64 atoms got 11 to 25% less conductivity than in their own cells, and up to 22% of it counted as tunnelling, against under 1%.", "An element's sites are numbered in the order in which the structure lists them.", "The heat capacity and the diffusivity too are the vibrations' alone.", "Wavevectors q are in the reciprocal axes of the conventional cell.", "The remaining notes are on the crystal's structure and ground state.", "In our tests on oxides of divalent Mn or Ni, the gap in r²SCAN with a U was mostly too narrow, by up to 1.8 eV.", "r²SCAN+U can choose the wrong magnetic order, or give one to a crystal that really has none."], "structure": {"cell": {"a": 4.256, "c": 8.495}, "sites": [["Mg", "1a", 0, 0, 0], ["Mg", "1b", 0, 0, 0.5], ["Mg", "4i", 0, 0.5, 0.247], ["Zn", "1c", 0.5, 0.5, 0], ["Mn", "1d", 0.5, 0.5, 0.5], ["O", "2e", 0, 0.5, 0.5], ["O", "2f", 0, 0.5, 0], ["O", "2g", 0, 0, 0.2499], ["O", "2h", 0.5, 0.5, 0.2441]], "relaxed_in": "r²SCAN+U (U = 1.7 eV on Mn)", "starting_structure": "a calculated one from the Materials Project"}, "values": {"conductivity_W_per_m_K": 9.7, "conductivity_by_axis_W_per_m_K": {"a": 9.6, "b": 9.6, "c": 9.8}, "isotopically_pure_conductivity_W_per_m_K": 9.8, "conductivity_in_100_nm_grains_W_per_m_K": 5.7, "conductivity_by_axis_within_one_100_nm_grain_W_per_m_K": {"a": 5.8, "b": 5.8, "c": 5.4}, "frequency_below_which_heat_is_carried_in_100_nm_grains_cm-1": {"50%": 126, "90%": 373}, "percent_of_heat_by_the_lowest_three_branches_in_100_nm_grains": 55, "lattice_thermal_diffusivity_mm2_per_s": 2.4, "isochoric_heat_capacity_MJ_per_m3_K": 4.02, "heat_carriers": {"median_free_path_nm": 63, "median_speed_km_per_s": 5.3, "median_lifetime_ps": 14, "percent_of_heat_capacity_that_carries_half_the_heat": 0.18}, "frequency_below_which_heat_is_carried_cm-1": {"50%": 70, "90%": 311}, "percent_of_heat_by_frequency_cm-1": {"0 to 50": 35, "50 to 100": 25, "100 to 150": 17, "150 to 200": 3, "200 to 250": 3, "250 to 300": 6, "300 to 350": 5, "350 to 400": 2, "over 400": 4}, "percent_of_heat_by_branch": {"1": 24, "2": 43, "3": 9, "4": 2, "5": 2, "6": 0, "7 to 48": 21}, "modes_that_carry_the_most_heat": [{"branch": 2, "at": "q = (1/9, 0, 0)", "equivalent_wavevectors": 4, "frequency_cm-1": 48, "speed_km_per_s": 5.4, "lifetime_ps": 64, "percent_of_heat": 10.9}, {"branch": 1, "at": "q = (1/9, 0, 0)", "equivalent_wavevectors": 4, "frequency_cm-1": 48, "speed_km_per_s": 5.3, "lifetime_ps": 63, "percent_of_heat": 10.7}, {"branch": 2, "at": "q = (1/9, 0, 1/5)", "equivalent_wavevectors": 8, "frequency_cm-1": 65, "speed_km_per_s": 5.3, "lifetime_ps": 34, "percent_of_heat": 9.3}, {"branch": 1, "at": "q = (0, 0, 1/5)", "equivalent_wavevectors": 2, "frequency_cm-1": 44, "speed_km_per_s": 5.4, "lifetime_ps": 88, "percent_of_heat": 6.6}, {"branch": 2, "at": "q = (0, 0, 1/5)", "equivalent_wavevectors": 2, "frequency_cm-1": 44, "speed_km_per_s": 5.4, "lifetime_ps": 88, "percent_of_heat": 6.6}, {"branch": 2, "at": "q = (1/9, 1/9, 0)", "equivalent_wavevectors": 4, "frequency_cm-1": 68, "speed_km_per_s": 5.3, "lifetime_ps": 26, "percent_of_heat": 3.6}, {"branch": 3, "at": "q = (1/9, 0, 1/5)", "equivalent_wavevectors": 8, "frequency_cm-1": 100, "speed_km_per_s": 7.9, "lifetime_ps": 3.8, "percent_of_heat": 2.3}, {"branch": 2, "at": "q = (1/9, 0, 2/5)", "equivalent_wavevectors": 8, "frequency_cm-1": 96, "speed_km_per_s": 4.7, "lifetime_ps": 12, "percent_of_heat": 2.0}], "heat_capacity_weighted_anharmonic_linewidth_percent_of_frequency": 3.7, "cubic_forces_at_classical_thermal_displacements_percent_of_harmonic": 20, "four_phonon_percent_of_heat_carrying_phonons_scattering": 13, "tunnelling_percent_of_conductivity": null}, "ground_state": {"method": "r²SCAN+U", "program": "dft", "energy_above_hull_meV_per_atom": 26, "magnetic_order": "antiferromagnetic"}, "notes_on_the_results": {"notes": ["The conductivity would be 17% higher without four-phonon scattering, and unchanged in the relaxation-time approximation.", "Our own correction for the longest sound waves, which phono3py's mesh samples poorly, gives 19% of the conductivity.", "The grains' walls are taken to scatter every phonon. The conductivity in grains includes 1.1 W/(m K) of tunnelling, which was calculated again with the walls' scattering added to the modes' widths. The values by axis within one grain include tunnelling.", "Tunnelling isn't calculated again for the mean values without four-phonon scattering and with one isotope of each element, but is held at 1.1 W/(m K).", "By the fitted force constants, the lowest optical mode at Γ is 148 cm⁻¹, moving the atoms mostly perpendicular to c, with 56% of its kinetic energy on Zn and 25% on Mn; and the lowest mode of the waves that double the cell, at Z, is 98 cm⁻¹, moving the atoms mostly perpendicular to c, with 50% of its kinetic energy on Zn, 28% on Mg (18% on Mg3) and 22% on O (12% on O2). A mode can be low because its atoms are heavy, so these shares needn't show which atom is held most loosely.", "A separate calculation of its harmonic spectrum, by frozen waves, found no imaginary mode at its own wavevectors."]}, "run_times": {"this_property": ["Drawing of randomly displaced supercells: 2 s on 4 vCPUs (AMD EPYC).", "r²SCAN+U single point, 38 runs (spin-polarised): from 12 s (96 atoms, 4 k-points) to 69 s (160 atoms, 6 k-points) on 16 vCPUs (AMD EPYC), summing to 19 min.", "PBEsol+U single point, 2 runs (32 atoms, spin-polarised): 14 s (36 k-points) and 31 s (108 k-points) on 4 vCPUs (AMD EPYC).", "PBEsol+U relaxation (32 atoms, 36 k-points, spin-polarised, 5 steps): 10 s on 16 vCPUs (AMD EPYC).", "PBEsol+U single point with band energies, 2 runs (32 atoms, 108 k-points, spin-polarised): 15 s (bands at 22 k-points) and 27 s (bands at 64 k-points) on 16 vCPUs (AMD EPYC).", "PBEsol+U DFPT permittivity and Born charges with their ground state (32 atoms, 64 k-points, further k-points of its own for the field's response, spin-polarised): 65 s on 16 vCPUs (AMD EPYC).", "phono3py and FourPhonon, phonon Boltzmann transport with three-phonon scattering and randomly sampled four-phonon processes, after a fit of force constants to given forces (16 atoms, 405 three-phonon q-points): 2.0 min on 16 vCPUs (AMD EPYC).", "Together these used 6.3 vCPU-hours."]}}